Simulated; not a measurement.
{"formula": "In2Sn3Br8", "space_group": "C2/m", "property": "electric field gradients and quadrupole couplings", "method": {"name": "r²SCAN+rVV10", "program": "dft", "known_error": "In our tests on 74 crystals, 83 quadrupole couplings of various elements lay typically 10% from the measured ones, and within 25% four times in five, though small ones can be far off."}, "notes": ["The gradients are for atoms at rest. Vzz is the tensor's principal value of largest size. A coupling is the size of eQVzz/h, for the isotope's tabulated quadrupole moment Q (Stone, IAEA, INDC(NDS)-0833, 2021). A site's number counts its element's sites in the structure's order.", "Spin–orbit coupling is left out, which can move the gradients at and beside In and Sn. In our tests it moved some heavy elements' by next to nothing, and Bi's in Bi₂Se₃ by over half.", "The remaining notes are on the crystal's structure and ground state.", "The gap of a halide in r²SCAN+rVV10 is typically 25 to 35% too narrow, by our tests."], "caution": "The crystal's structure or ground state is in some doubt; see the notes after the results.", "structure": {"cell": {"a": 14.432, "b": 7.937, "c": 8.073, "beta": 89.76}, "sites": [["In", "4i", 0.2804, 0, 0.9772], ["Sn", "2a", 0, 0, 0], ["Sn", "4h", 0, 0.2368, 0.5], ["Br", "4i", 0.1395, 0, 0.2725], ["Br", "4i", 0.3849, 0, 0.6076], ["Br", "8j", 0.1091, 0.2517, 0.8068]], "relaxed_in": "r²SCAN+rVV10", "starting_structure": "a calculated one from the Alexandria database"}, "values": {"sites": {"In": {"Vzz_1e21_V_per_m2": -2.56, "asymmetry": 0.67, "isotope": "115In", "quadrupole_coupling_size_MHz": 47.7, "highest_NQR_line_MHz": 7.65}, "Sn1": {"Vzz_1e21_V_per_m2": 1.89, "asymmetry": 0.74}, "Sn2": {"Vzz_1e21_V_per_m2": -5.62, "asymmetry": 0.75}, "Br1": {"Vzz_1e21_V_per_m2": -8.31, "asymmetry": 0.5, "Vzz_axis": "along b", "isotope": "79Br", "quadrupole_coupling_size_MHz": 62.0, "highest_NQR_line_MHz": 32.3}, "Br2": {"Vzz_1e21_V_per_m2": -22.6, "asymmetry": 0.21, "Vzz_axis": "at 87° to its shortest bond (to Sn)", "isotope": "79Br", "quadrupole_coupling_size_MHz": 169, "highest_NQR_line_MHz": 85.0}, "Br3": {"Vzz_1e21_V_per_m2": -15.0, "asymmetry": 0.68, "Vzz_axis": "at 89° to its shortest bond (to Sn)", "isotope": "79Br", "quadrupole_coupling_size_MHz": 112, "highest_NQR_line_MHz": 60.2}}}, "ground_state": {"method": "r²SCAN+rVV10", "program": "dft", "energy_above_hull_meV_per_atom": 72, "magnetic_order": "none"}, "notes_on_the_results": {"notes": ["By Löwdin's projections, Br1's p orbital along the axis of Vzz holds 1.87 electrons, and the two across it 1.76 each on average; Br2's p orbital along the axis of Vzz holds 1.92 electrons, and the two across it 1.69 each on average; Br3's p orbital along the axis of Vzz holds 1.89 electrons, and the two across it 1.73 each on average. These counts move charge from anions to cations, so they compare only between sites with like neighbours, and to about 0.03 electron. In our tests such counts followed large changes of a gradient, but not always those of about 10%.", "The remaining notes are on the crystal's structure and ground state.", "The crystal's relaxation moved far from the starting structure."]}, "run_times": {"this_property": ["r²SCAN+rVV10 single point with electric field gradients (13 atoms, 90 k-points): 14 s on 16 vCPUs (Intel Xeon).", "r²SCAN+rVV10 single point (13 atoms, 90 k-points): 9 s on 16 vCPUs (AMD EPYC).", "Together these used 6.1 vCPU-minutes."]}}